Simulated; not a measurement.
{"formula": "TiNbFe4", "space_group": "F-43m", "property": "surface energy and work function", "of": {"face": "(1 0 0)", "termination": "half a plane of Ti, with 2 Fe at 0.86 Å beneath it as cut"}, "method": {"name": "r²SCAN on a slab", "program": "dft", "known_error": "In our r²SCAN tests on four faces of Fe and Ni, work functions were 0.25 to 1.0 eV too low, and Fe's mean surface energy matched measurement; other magnets' are untested."}, "notes": ["The slab was started in the crystal's magnetic order, and no other was tried at the face.", "The surface stress is rough: in our test on one face of a metal, it went from 0.8 to 1.9 N/m with the mesh and the thickness.", "The moments are sizes, for each element's outermost atoms, however deep those lie. Each is within a sphere whose radius is about 0.4 of its atom's shortest bond, so a change in that bond at the face changes the value by that alone.", "The cut leaves half of one plane on each side, and a face that ends in a whole plane can have very different values.", "The cut breaks 25.6 Ti–Fe (2.84 Å), 17.0 Fe–Fe (2.43 Å), 17.0 Nb–Fe (2.84 Å) and 8.5 Ti–Nb (2.97 Å) bonds per nm², for the two new faces together.", "The slab is bare and stoichiometric. A learned potential (PET-OMat) chose its cut and starting positions, from which r²SCAN relaxed it. A reconstruction may have been missed, and no other thickness was tried.", "The remaining notes are on the crystal's structure and ground state.", "r²SCAN puts the magnetic metals Cr, Fe and Co too low in energy beside many of their compounds, so one that has been made can seem unstable, most of all where that element is among its competing phases.", "r²SCAN can give a metal moments that are too large, or that the real one lacks, and can choose the wrong order."], "caution": "The crystal's structure or ground state is in some doubt; see the notes after the results.", "structure": {"cell": {"a": 6.853}, "sites": [["Ti", "4a", 0, 0, 0], ["Nb", "4c", 0.25, 0.25, 0.25], ["Fe", "16e", 0.6252, 0.6252, 0.6252]], "relaxed_in": "r²SCAN", "starting_structure": "a calculated one from the Alexandria database", "slab": {"atoms": 36, "thickness_A": 10.3, "surface_cell": {"a": 6.85, "b": 6.85, "gamma": 90.0}}}, "values": {"surface_energy_J_per_m2": 2.73, "work_function_eV": 4.04, "tensile_surface_stress_averaged_over_directions_N_per_m": 1.5, "outer_atoms_move_out_from_slab_middle_A": {"Ti": -0.33}, "moment_within_spheres_of_topmost_atoms_μB": {"Ti": 1.22, "Fe": 2.85, "Nb": 0.81}, "their_moment_within_spheres_in_the_crystal_μB": {"Ti": 0.88, "Fe": 2.44, "Nb": 0.71}}, "ground_state": {"method": "r²SCAN", "program": "dft", "energy_above_hull_meV_per_atom": 15, "magnetic_order": "ferrimagnetic"}, "notes_on_the_results": {"notes": ["Another cut of this face gives 2.69 J/m², as the mean of its two sides.", "Another cut of this face gives 2.71 J/m², as the mean of its two sides.", "The remaining notes are on the crystal's structure and ground state.", "Learned potentials relaxed some other structures of this formula and put them higher, and DFT didn't calculate them, so one may still be lower."]}, "run_times": {"this_property": ["The learned potential PET-OMat, first guess at the structure, which DFT may not use (6 atoms): 10 s on 4 vCPUs (Intel Xeon).", "The learned potential PET-OMat, screening and relaxations of candidate slabs, 3 runs (at most 96 atoms): from 29 s (1 face) to 2.2 min (7 faces) on 16 vCPUs (AMD EPYC), summing to 3.4 min.", "r²SCAN relaxation in a fixed cell, 8 runs (spin-polarised, cell with vacuum): from 32 s (18 atoms, 64 k-points, 5 steps) to 9.6 min (36 atoms, 32 k-points, 5 steps) on 16 vCPUs, summing to 26 min.", "r²SCAN single point, 12 runs (spin-polarised): from 19 s (18 atoms, 144 k-points, cell with vacuum) to 11 min (60 atoms, 48 k-points, cell with vacuum) on 16 vCPUs, summing to 40 min.", "r²SCAN single point, 2 runs (6 atoms, spin-polarised): 3.2 min (2,448 k-points) and 3.4 min (2,736 k-points) on 4 vCPUs (Intel Xeon).", "Together these used 19 vCPU-hours.", "These runs were for 8 cuts of its faces together."]}}